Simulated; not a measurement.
{"formula": "Cu2CdSiSeS3", "space_group": "Cm", "property": "second-order optical susceptibility", "method": {"name": "r²SCAN perturbation theory to third order, for the electrons at low frequency with the ions held", "program": "The DFT code, with our own scripts for the figures over directions", "known_error": "In our tests on CdTe, ZnGeP₂, GaAs and ZnO, whose gaps in r²SCAN are under 1.5 eV, the largest entries were 1.2, 1.2, 1.35 and 3.2 times those measured with infrared light (ZnO's by Zu et al., arXiv:2304.14532), and a smaller entry was far rougher."}, "notes": ["The response has local fields but no excitons, and keeps r²SCAN's own gap, which is about 1.2 eV on its k-mesh, though a mesh can miss the band edges.", "d is half of χ⁽²⁾, in Voigt's notation with x along a, y along b and z normal to both. Symmetry, and Kleinman's at low frequency, gives the entries that aren't listed, and all change sign in the inverted crystal.", "A powder's d is Kurtz and Perry's root mean square over orientations, which ignores phase matching. The largest d is a size, without its sign.", "Copper's filled 3d levels lie too high in r²SCAN, which often makes the gap far too narrow, so the electrons' response may be several times too large.", "The remaining notes are on the crystal's structure and ground state.", "r²SCAN puts Cu's and Ag's filled d levels too high, so such a compound's gap is typically 0.6 to 1.1 eV too narrow, and can close."], "values": {"powder_d_pm_per_V": 10.7, "largest_d_with_pump_and_harmonic_polarised_alike_pm_per_V": 23.2, "light_polarised_for_that_d": "at θ = 51° from z and φ = 0° from x", "d_pm_per_V": {"d31": 13.8, "d33": 8.25, "d11": 5.37, "d13": 3.15, "d32": -2.84, "d12": 0.67}, "refractive_indices_for_light_polarised": {"along b": 2.656, "at θ = 35° from z and φ = 180° from x": 2.667, "at θ = 55° from z and φ = 0° from x": 2.705}, "miller_ratio_pm_per_V": 0.046}, "structure": {"cell": {"a": 7.823, "b": 7.805, "c": 6.473, "beta": 126.49}, "sites": [["Cu", "4b", 0, 0.2357, 0], ["Cd", "2a", 0.4908, 0, 0.4784], ["Si", "2a", 0.9813, 0, 0.4806], ["Se", "2a", 0.3443, 0, 0.7537], ["S", "2a", 0.8945, 0, 0.7394], ["S", "4b", 0.3595, 0.2823, 0.2265]], "relaxed_in": "r²SCAN", "starting_structure": "a calculated one from the Open Quantum Materials Database"}, "ground_state": {"method": "r²SCAN", "program": "dft", "energy_above_hull_meV_per_atom": 14, "magnetic_order": "none"}, "notes_on_the_results": {"notes": ["Miller's ratio is the powder's d over the cube of the mean linear susceptibility. The run bounds its own numerical error at 0.01 pm/V in an entry of d."]}, "run_times": {"this_property": ["r²SCAN DFPT Raman tensors and χ⁽²⁾ with their ground state (8 atoms, 4×4×4 k-mesh, 900-point k-mesh for the density and further k-points of its own for the field's response): 12 min on 16 vCPUs (AMD EPYC)."]}}